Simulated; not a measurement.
{"formula": "Mn3Ni3As2P", "space_group": "P-62m", "property": "orbital make-up of the electronic states", "method": {"name": "r²SCAN, with Löwdin's projections of the states", "program": "our DFT code", "known_error": "In our tests on 61 crystals, our DFT code and VASP agreed within 0.05 eV on a centre and 1 point on a share nine times in ten, but another choice of orbitals often changes a share by 10 to 60% of itself, and typically moves a centre by 0.1 eV, or by 0.3 for an early metal's d and 0.7 for a metal's p."}, "notes": ["Our DFT code projects the states on free atoms' orbitals, made orthogonal by Löwdin's method, and our own script averages over energy, so counts and shares are approximate.", "A shell's centre is the mean energy of the middle 80% of its filled states, over all its element's atoms, and its marks are the means around their 10% and 90% points. Its count includes its share of the bonds, so a formally empty shell has one too.", "Energies are from the Fermi level, and states are counted down to −12 eV, or −17 for As 4s, As 4p and P 3p. A shell may have gaps between its marks, so its centre is a mean and needn't be a level. Weight in a distant band can pull a mark far out, and the centre too.", "Densities of states are of both spins, and are converged to about 5%, except beside narrow peaks and in dips. Those at the Fermi level are averaged over about 0.1 eV, so beside a steep edge they take in its tail.", "The rest of the states lies in shells that aren't named, such as most elements' outer s, or in no orbital, as between the atoms. Most metals' empty p shells aren't projected on, so their neighbours' counts and shares take in part of that weight.", "The remaining notes are on the crystal's structure and ground state.", "r²SCAN can give a metal moments that are too large, or that the real one lacks, and can choose the wrong order.", "r²SCAN's large moments on Mn made several metals' volumes over 5% too large in our tests."], "caution": "The crystal's structure or ground state is in some doubt; see the notes after the results.", "values": {"filled_shells": {"Mn 3d": {"electrons_per_atom": 5.6, "centre_eV": -3.09, "lower_mark_eV": -5.1, "upper_mark_eV": -1.0}, "Ni 3d": {"electrons_per_atom": 8.9, "centre_eV": -2.25, "lower_mark_eV": -4.3, "upper_mark_eV": -0.9}, "As 4s": {"electrons_per_atom": 1.6, "centre_eV": -12.5, "lower_mark_eV": -13.5, "upper_mark_eV": -7.8}, "As 4p": {"electrons_per_atom": 4.1, "centre_eV": -4.78, "lower_mark_eV": -7.1, "upper_mark_eV": -1.3}, "P 3p": {"electrons_per_atom": 4.0, "centre_eV": -5.39, "lower_mark_eV": -7.3, "upper_mark_eV": -1.5}}, "states_at_the_fermi_level_per_eV_per_atom": 0.37, "mean_states_per_eV_per_atom_in_ranges_from_the_fermi_level": {"−1.5 to 0 eV": 0.75, "−0.3 to 0 eV": 0.47, "0 to 0.3 eV": 0.33, "0 to 1.5 eV": 0.43}, "shares_at_the_fermi_level_percent": {"Ni 3d": 39, "Mn 3d": 31, "As 4p": 13, "P 3p": 7, "As 4s": 2, "the rest": 9}, "states_at_the_fermi_level_per_eV_per_atom_of_its_element": {"Mn 3d": 0.34, "Ni 3d": 0.43, "As 4s": 0.026, "As 4p": 0.21, "P 3p": 0.24}}, "structure": {"cell": {"a": 6.107, "c": 3.648}, "sites": [["Mn", "3f", 0.4008, 0, 0], ["Ni", "3g", 0.7598, 0, 0.5], ["As", "2d", "1/3", "2/3", 0.5], ["P", "1a", 0, 0, 0]], "relaxed_in": "r²SCAN", "starting_structure": "a calculated one from the Open Quantum Materials Database"}, "ground_state": {"method": "r²SCAN", "program": "our DFT code", "energy_above_hull_meV_per_atom": 15, "magnetic_order": "antiferromagnetic"}, "notes_on_the_results": {"notes": ["Within 1.5 eV of the Fermi level the density of states, per eV and atom and averaged over about 0.1 eV, is highest (1.35) at the lower end of that range. Within 1.5 eV of the Fermi level it is lowest (0.33) at +0.20 eV.", "The remaining notes are on the crystal's structure and ground state.", "A non-collinear magnetic order, of which none was calculated, is likely to be lower."]}, "run_times": {"this_property": ["Our DFT code, r²SCAN single point with density of states (18 atoms, 240 k-points, 1,386-point k-mesh for the density of states, spin-polarised): 4.2 min on 16 vCPUs (AMD EPYC)."]}}